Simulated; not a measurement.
{"formula": "CeIr2Ge2", "space_group": "P4/nmm", "property": "Mössbauer parameters", "of": {"nucleus": "193Ir"}, "method": {"name": "r²SCAN", "program": "dft", "known_error": "These runs use the DFT code's usual PAW data, as the ground state did."}, "notes": ["The hyperfine field rests on the calculated magnetic order, leaves out its orbital and dipolar parts, which can be as large, and isn't given as a value. It has hardly been tested at this nucleus, and may be several times off.", "Spin–orbit coupling is left out, which can move the gradients at and beside Ce and Ir. In our tests it moved some heavy elements' by next to nothing, and Bi's in Bi₂Se₃ by over half.", "The gradients are those of the magnetic state, whose order, uneven filling of the orbitals or slight distortion can give a site a gradient or an asymmetry that the structure's symmetry forbids.", "The remaining notes are on the crystal's structure and ground state.", "r²SCAN leaves the 4f electron of trivalent Ce at the Fermi level, which can make an insulator a metal. A partly filled 4f shell has several states in r²SCAN, and a calculation can end in one that is up to 0.1 eV per atom above the lowest.", "r²SCAN can give a metal moments that are too large, or that the real one lacks, and can choose the wrong order."], "caution": "The crystal's structure or ground state is in some doubt; see the notes after the results.", "structure": {"origin_choice": 2, "cell": {"a": 4.255, "c": 10.076}, "sites": [["Ce", "2c", 0.25, 0.25, 0.2556], ["Ir", "2a", 0.75, 0.25, 0], ["Ir", "2c", 0.25, 0.25, 0.6278], ["Ge", "2b", 0.75, 0.25, 0.5], ["Ge", "2c", 0.25, 0.25, 0.8693]], "relaxed_in": "r²SCAN", "starting_structure": "a measured one from the Crystallography Open Database"}, "values": {"sites": {"Ir1": {"isomer_shift_mm_per_s": -0.47, "quadrupole_splitting_mm_per_s": 0.64, "Vzz_1e21_V_per_m2": 4.18, "asymmetry": 0, "Vzz_axis": "along c", "contact_hyperfine_field_T": null}, "Ir2": {"isomer_shift_mm_per_s": 0.78, "quadrupole_splitting_mm_per_s": -0.69, "Vzz_1e21_V_per_m2": -4.47, "asymmetry": 0, "Vzz_axis": "along c (towards a neighbouring Ge)", "contact_hyperfine_field_T": null}}, "mean_isomer_shift_mm_per_s": 0.15}, "ground_state": {"method": "r²SCAN", "program": "dft", "energy_above_hull_meV_per_atom": 0, "magnetic_order": "ferromagnetic", "kind_of_order_is_decided_in_this_method": false}, "notes_on_the_results": {"notes": ["The parameters are for atoms at rest. Velocities are for the γ ray of 73 keV. The splitting has the sign of eQVzz, for the ground level's tabulated quadrupole moment Q of +751 mb (Stone, IAEA, INDC(NDS)-0833, 2021). A site's number counts its element's sites in the structure's order.", "At Ir1 the calculation gives a contact hyperfine field of −4.2 T, counted as positive along the crystal's net spin moment.", "At Ir2 the calculation gives a contact hyperfine field of −7.8 T, counted as positive along the crystal's net spin moment.", "By Löwdin's projections in the DFT code, Ir1's d orbitals hold 8.06 electrons, and dxy + dx²−y² − (dxz + dyz)/2 − dz² is −0.19, with z along the axis of Vzz; Ir2's d orbitals hold 8.09 electrons, and dxy + dx²−y² − (dxz + dyz)/2 − dz² is −0.06, with z along the axis of Vzz. These counts move charge from anions to cations, so they compare only between sites with like neighbours, and to about 0.03 electron. A positive imbalance makes Vzz more positive, but uneven p orbitals, which aren't counted, often outweigh it.", "The isomer shift is against Ir metal, from the density at the nucleus by a straight line that is fitted to the measured shifts of 7 sites. So few sites make the known error itself unsure, and five of them are complex ions, which we calculated in salts of our own choice.", "The remaining notes are on the crystal's structure and ground state.", "Learned potentials relaxed some other structures of this formula and put them higher, and DFT didn't calculate them, so one may still be lower.", "The magnetic order is undecided, since the lowest states are too close to rank with confidence."]}, "run_times": {"this_property": ["r²SCAN single point with electric field gradients (10 atoms, 2,250 k-points, spin-polarised): 76 s on 16 vCPUs (Intel Xeon).", "r²SCAN single point with electric field gradients on a coarser k-mesh as a check (10 atoms, 1,024 k-points, spin-polarised): 5.9 min on 4 vCPUs (Intel Xeon).", "r²SCAN single point (10 atoms, 512 k-points, spin-polarised): 61 s on 16 vCPUs (AMD EPYC).", "Together these used 60 vCPU-minutes."]}}